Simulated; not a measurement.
{"formula": "RbOsV2O8", "space_group": "C2/m", "property": "Bader charges", "method": {"name": "r²SCAN, with Bader's analysis of the density", "program": "our DFT code", "known_error": "In our tests on over 100 crystals, our DFT code's and VASP's mean charges of an element differed by 0.01 e in the median, and by about 0.3 e at most, in perchlorates, where our DFT code's match a calculation with all the electrons."}, "notes": ["Sites are numbered by element in the order of the structure's list, and are given only where an element's atoms differ by 0.05 e or more.", "A Bader charge is not an oxidation state: in a salt it's usually smaller, and in an alloy it also counts how the atoms share the space.", "Our own script averages the atoms' charges, and gives any maximum of the density on a bond between two like atoms of a non-metal or metalloid to those atoms.", "The values leave out spin–orbit coupling.", "The remaining notes are on the crystal's structure and ground state.", "The magnetic orders were compared without spin–orbit coupling, which is strong on Os, and can change which is lowest.", "r²SCAN can choose the wrong magnetic order, or give one to a crystal that really has none."], "caution": "The crystal's structure or ground state is in some doubt; see the notes after the results.", "structure": {"cell": {"a": 8.943, "b": 5.61, "c": 8.033, "beta": 93.96}, "sites": [["Rb", "2a", 0, 0, 0], ["Os", "2c", 0, 0, 0.5], ["V", "4i", 0.3669, 0, 0.6996], ["O", "4i", 0.2109, 0, 0.56], ["O", "4i", 0.3219, 0, 0.8907], ["O", "8j", 0.029, 0.2399, 0.3327]], "relaxed_in": "r²SCAN", "starting_structure": "a calculated one from the Alexandria database"}, "values": {"mean_charges_e": {"Rb": 0.91, "Os": 2.54, "V": 2.25, "O": -1.0}, "charges_of_unlike_sites_e": {"O1": -1.0, "O2": -0.89, "O3": -1.04}, "mean_basin_volumes_Å3": {"Rb": 27.1, "Os": 10.5, "V": 7.9, "O": 17.1}}, "ground_state": {"method": "r²SCAN", "program": "our DFT code", "energy_above_hull_meV_per_atom": 6, "magnetic_order": "antiferromagnetic"}, "notes_on_the_results": {"notes": ["The basins leave out 6% of the cell, where the density is under 0.001 electrons per bohr³.", "The remaining notes are on the crystal's structure and ground state.", "The crystal's relaxation began in space group P-3m1 with 12 atoms in the primitive cell, and didn't keep that symmetry.", "Without a U, the gap in r²SCAN of a compound with moments on an open d shell can be several times too narrow."]}, "run_times": {"this_property": ["Our DFT code, r²SCAN single point with Bader charges (24 atoms, 120 k-points, spin-polarised): 67 s on 16 vCPUs (Intel Xeon)."]}}